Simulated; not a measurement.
{"formula": "GdFeO3", "space_group": "Pnma", "property": "relaxed structure and ground state", "method": {"name": "r²SCAN", "program": "VASP 6.6.1", "in_general": "The crystal is relaxed with density functional theory in VASP, a plane-wave PAW code, using r²SCAN, a meta-GGA functional, with spin. DFT starts from a learned potential's guess (PET-MAD or PET-OMat) where that lies near the starting structure, and from the starting structure too where the guess goes far. A few collinear magnetic orders are tried wherever a moment survives, and the relaxation keeps the starting symmetry unless such an order lowers it. All this is at 0 K, for perfectly ordered crystals, without zero-point energy, spin–orbit coupling, a Hubbard U or long-range dispersion forces. VASP gives the energies, forces and stresses, and our own optimiser moves the atoms and the cell, with the stress corrected for the finite cutoff."}, "values": {"volume_Å3_per_atom": 11.46, "density_g_per_cm3": 7.56, "formation_energy_eV_per_atom": -2.768, "cohesive_energy_eV_per_atom": 6.19, "band_gap_eV": 1.68, "least_direct_gap_eV": 1.68, "magnetic_order": "antiferromagnetic", "net_spin_moment_μB_per_formula_unit": 0.0, "largest_atomic_spin_moment_μB": 6.86}, "structure": {"cell": {"a": 5.615, "b": 7.656, "c": 5.334}, "sites": [["Gd", "4c", 0.0648, 0.25, 0.4832], ["Fe", "4a", 0, 0, 0], ["O", "4c", 0.4665, 0.25, 0.6026], ["O", "8d", 0.1985, 0.5533, 0.6968]], "relaxed_in": "r²SCAN", "starting_structure": "a measured one from the Crystallography Open Database", "before_relaxation": {"space_group": "Pnma", "cell": {"a": 5.609, "b": 7.669, "c": 5.349}, "sites": [["Gd", "4c", 0.0629, 0.25, 0.4846], ["Fe", "4a", 0, 0, 0], ["O", "4c", 0.4569, 0.25, 0.6116], ["O", "8d", 0.1979, 0.5521, 0.696]]}}, "measured": ["Measured at an unlisted temperature: a = 5.609 Å, b = 7.669 Å and c = 5.349 Å (Blasco et al., Journal of Solid State Chemistry 179, 898, 2006; COD 1528359). The relaxed volume is 0.3% smaller. In the measured cell, the relaxed fractional coordinates put every atom within 0.08 Å of its measured place."], "notes_on_the_results": {"notes": ["Relaxed GdFeO₃: space group Pnma, 20 atoms in the primitive cell, 11.46 Å³ per atom, 7.56 g/cm³", "Neighbours: Gd has 8 O at 2.28 to 2.69 Å [1 more O at 3.17 Å]. Fe has 6 O (2 at 2.00, 2 at 2.01 and 2 at 2.03 Å) [FeO₆ octahedron]. O1 has 2 Fe at 2.00 Å (146° apart) and 2 Gd at 2.28 and 2.34 Å. O2 has 2 Fe at 2.01 and 2.03 Å (147° apart) and 3 Gd (1 at 2.32, 1 at 2.52 and 1 at 2.69 Å). The shortest Gd–Fe distance is 3.11 Å, Gd–Gd 3.75 Å and Fe–Fe 3.83 Å.", "Formation energy: −2.768 eV per atom, from ferromagnetic hcp Gd (space group P6_3/mmc), ferromagnetic bcc Fe (space group Im-3m) and O₂ molecules.", "Magnetism: antiferromagnetic, with no net moment. Fe spins are opposed in all of the Fe–Fe pairs at 3.83 Å and in all at 3.87 Å. Gd spins are opposed in all of the Gd–Gd pairs at 3.75 Å and in all at 3.90 Å. The spins form (011) layers 1.2 Å apart, two up and two down. The pairs of Fe spins that O bridges at over 140° are Fe–O–Fe at 3.83 Å (146°) and 3.87 Å (147°), all opposed. The moments within atomic spheres, whose radii are about 0.4 of each atom's shortest bond and so grow with it, are Gd ±6.86, Fe ±3.80 μB.", "This is the lowest state found from 37 collinear starts. On the structure relaxed from parallel spins, rougher runs with fewer k-points give the states these energies in meV per Gd or Fe atom, by the share of pairs that are opposed: this order (all of Fe–Fe at 3.85 Å, all at 3.89 Å, all of Gd–Gd at 3.77 Å and all at 3.92 Å), −146; all of Fe–Fe at 3.85 Å, all at 3.89 Å, all of Gd–Gd at 3.77 Å and none at 3.92 Å, −145; all of Fe–Fe at 3.85 Å, all at 3.89 Å, none of Gd–Gd at 3.77 Å and all at 3.92 Å, −145; Fe opposed to Gd, −15.5; parallel, 0. With each relaxed and with the full k-points, this state lies 150 meV per Gd or Fe atom below parallel spins. The list leaves out further states, from −145 up.", "Band gap (r²SCAN): 1.68 eV, direct, at the zone-boundary point k = (0, 0.5, 0.5). Here k is in the reciprocal axes of the conventional cell."]}, "run_times": {"this_calculation": ["VASP, r²SCAN single point, 22 runs (20 atoms, spin-polarised, light settings): from 13 min to 23 min (both of those: 36 k-points) on 4 vCPUs, summing to 6.4 h.", "VASP, r²SCAN single point, 23 runs (spin-polarised): from 5.3 min (20 atoms, 36 k-points, light settings) to 34 min (20 atoms, 96 k-points) on 16 vCPUs, summing to 5.5 h.", "The learned potential PET-OMat, finite-difference Hessian to precondition DFT's relaxation, 5 runs (20 atoms): 11 to 20 s each on 4 vCPUs, summing to 75 s.", "VASP, r²SCAN relaxation, 5 runs (20 atoms, spin-polarised): from 16 min (54 k-points, 2 steps) to 65 min (24 k-points, 8 steps) on 16 vCPUs, summing to 2.7 h.", "VASP, r²SCAN single point with band energies (20 atoms, 96 k-points, bands at 121 k-points, spin-polarised): 71 min on 16 vCPUs (Intel Xeon).", "Together these used 176 vCPU-hours."]}}